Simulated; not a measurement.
{"material": "amorphous In₁₉Sb₈Te₇₃", "family": "selector and phase-change alloys", "design": {"base": "Te", "second": "Sb", "second_percent": 8, "third": "In", "third_percent": 19, "fourth": null, "fourth_percent": 0}, "nominal_atomic_percent": {"In": 19.0, "Sb": 8.0, "Te": 73.0}, "method": "One cell of this glass, which learned potentials quenched from the melt and DFT then relaxed. One cell's values scatter about the glass's. The melts were cooled under a load, which was chosen to bring six trial glasses near their measured densities. So fast a quench leaves more disorder than a real glass has, and the composition may really crystallise or unmix. VASP then calculated the cells in r²SCAN+rVV10 at one k-point, without spin. A cell counts as relaxed if no force is over 0.15 eV/Å. A learned potential proposes how the ions follow a strain or a field, and directions in which it slides are pinned. That can leave one cell's modulus a fifth too high. The moduli are Voigt's averages, an upper bound. Neighbours are counted within 0.4 Å of the sum of their covalent radii but not across four-membered rings, and their means are over the atoms. The mean bond length averages each kind of bond's median. The formation energy is from the elements' crystals and molecules, whose runs had their own cutoff and k-meshes, with no correction. The electrons' responses are plain r²SCAN's. The spectrum is of independent electrons on a finer mesh, with the empty bands raised by HSE06's shift. Tauc's line is fitted where α is 100,000 to 400,000 per cm. The index is at 1550 nm, from that spectrum alone. The index leaves out the defects' absorption, below the Tauc gap or under 0.25 eV in r²SCAN. A nearly gapless cell's index can be a fifth from the others'.", "check_against_measurements": {"summary": "Against measurements on chalcogenide films and glasses, this method's mean error, and its root-mean-square error in a change, were: density 3% low and 4% (32 cases, and 1 with no value); Young's modulus 14% low and 20% (32 cases); index 7% high and 11% (18 cases); dielectric constant κ 4% high and 24% (8 cases, and 2 with no value); Tauc gap 22% low and 29% (27 cases). Over amorphous materials of all sorts, they were 1% high and 2% for 50 bond lengths, and 1% high and 13% for 53 coordination numbers. Between like materials the Tauc gap did no better than predicting no change. There were too few cases to judge dielectric constant κ. No formation energy or thermal conductivity was compared.", "properties": {"density": {"bar": "met", "least_change_taken_as_resolved": "10%"}, "Young's modulus": {"bar": "missed, with an error in a change of 20%, against a bar of 13% and 44% for predicting no change", "least_change_taken_as_resolved": "22%"}, "refractive index": {"bar": "missed, with an error in a change of 11%, against a bar of 3.5% and 22% for predicting no change", "least_change_taken_as_resolved": "13%"}, "mean bond length": {"bar": "missed, with an error in a change of 2.7% among films, against a bar of 2% and 22% for predicting no change", "least_change_taken_as_resolved": "4%"}, "mean coordination number": {"bar": "missed, with an error in a change of 13% (15% among films), against a bar of 10% and 69% for predicting no change", "least_change_taken_as_resolved": "17%"}}, "failed": {"Tauc gap, between like materials": "an error in a change of 29%, against a bar of 9% and 24% for predicting no change"}}, "atoms_in_the_cell": {"In": 20, "Sb": 8, "Te": 75}, "density_g_per_cm3": 5.765, "youngs_modulus_gpa": 22.641, "mean_coordination": 2.893, "mean_bond_length_angstrom": 2.874, "formation_energy_ev_per_atom": -0.12, "bulk_modulus_gpa": 17.824, "shear_modulus_gpa": 8.787, "failures": [], "structure_from_the_learned_potential": {"cubic_cell_side_angstrom": 15.153, "positions_angstrom": {"In": [[8.665, 13.57, 6.24], [4.318, 3.372, 11.969], [13.563, 4.297, 13.278], [0.87, 1.562, 12.342], [8.395, 6.867, 3.14], [13.399, 11.003, 0.807], [10.492, 4.374, 5.738], [1.722, 6.408, 12.873], [9.791, 12.743, 11.472], [14.726, 3.585, 5.065], [4.948, 11.039, 6.07], [12.95, 7.879, 13.881], [3.891, 14.768, 10.939], [10.571, 14.111, 0.994], [6.138, 5.549, 7.07], [7.319, 9.433, 10.666], [10.68, 9.724, 7.919], [6.239, 3.663, 3.605], [5.624, 11.18, 1.44], [14.191, 10.184, 5.429]], "Sb": [[11.981, 0.254, 12.877], [14.313, 0.821, 1.065], [5.658, 7.96, 13.76], [1.664, 9.606, 14.474], [7.66, 2.02, 0.381], [1.701, 7.675, 7.792], [2.775, 2.737, 8.437], [9.214, 9.663, 14.652]], "Te": [[11.58, 0.289, 8.618], [8.824, 0.203, 8.544], [14.26, 10.501, 13.322], [11.793, 0.589, 4.901], [12.253, 3.262, 3.703], [3.044, 8.853, 12.072], [13.328, 5.632, 2.085], [0.057, 13.076, 4.733], [11.524, 8.901, 1.144], [1.803, 0.039, 1.929], [6.679, 10.693, 13.039], [1.867, 12.599, 0.615], [11.085, 1.603, 0.289], [0.504, 3.154, 14.723], [5.14, 8.457, 9.196], [2.043, 12.684, 6.701], [7.41, 3.699, 13.273], [14.85, 9.392, 2.75], [14.267, 6.517, 11.647], [2.19, 4.66, 2.287], [8.764, 4.125, 2.486], [4.575, 5.938, 3.473], [14.519, 14.479, 13.823], [8.63, 13.316, 2.814], [11.54, 13.017, 6.509], [4.24, 11.474, 8.777], [6.001, 13.329, 9.868], [6.435, 7.61, 5.068], [8.85, 7.087, 10.866], [10.816, 8.871, 11.95], [7.43, 14.368, 14.432], [6.057, 5.832, 9.86], [14.261, 7.454, 6.644], [1.827, 2.4, 3.836], [8.251, 10.44, 2.11], [2.846, 0.199, 6.398], [14.472, 11.347, 8.11], [1.143, 9.793, 9.576], [9.951, 3.302, 12.119], [5.329, 2.144, 9.614], [7.845, 3.463, 6.313], [4.751, 13.327, 14.982], [12.779, 9.635, 9.738], [3.597, 0.969, 13.33], [2.798, 9.103, 5.581], [10.659, 7.091, 4.992], [1.814, 12.764, 11.504], [12.39, 13.484, 10.501], [5.491, 0.99, 3.668], [0.435, 6.166, 4.307], [8.051, 7.05, 0.23], [13.117, 2.364, 11.301], [4.992, 2.486, 1.045], [0.485, 7.154, 0.27], [13.04, 13.34, 2.256], [4.265, 8.747, 0.919], [7.75, 10.928, 5.838], [1.076, 14.982, 10.011], [3.508, 4.616, 6.482], [4.059, 5.24, 14.085], [8.744, 11.384, 9.228], [11.605, 5.338, 14.928], [8.976, 3.508, 9.482], [2.187, 10.983, 2.937], [14.624, 3.069, 7.759], [11.582, 3.752, 8.307], [1.776, 4.119, 10.782], [8.041, 14.98, 11.748], [11.333, 10.494, 5.232], [5.68, 0.045, 6.452], [10.864, 12.249, 14.027], [14.683, 0.369, 6.329], [8.987, 0.658, 4.322], [4.587, 12.56, 3.714], [9.479, 7.221, 7.704]]}}, "structure_relaxed_by_dft": {"cubic_cell_side_angstrom": 15.465, "positions_angstrom": {"In": [[8.943, 12.76, 5.678], [4.687, 3.504, 12.24], [13.824, 4.375, 13.517], [1.357, 2.27, 12.49], [8.204, 6.936, 3.087], [13.816, 11.288, 0.995], [10.935, 4.287, 5.687], [1.782, 6.37, 13.157], [9.867, 12.981, 11.603], [15.102, 3.953, 5.199], [5.209, 11.104, 6.035], [13.444, 8.1, 14.294], [4.285, 15.257, 10.981], [10.743, 14.117, 0.836], [6.593, 5.909, 7.006], [7.371, 9.715, 10.765], [10.941, 9.62, 8.293], [6.299, 3.203, 4.595], [5.64, 11.339, 1.465], [14.787, 10.559, 5.822]], "Sb": [[12.185, 0.373, 13.063], [14.49, 0.65, 1.062], [5.764, 8.029, 14.128], [1.807, 9.799, 14.853], [7.589, 2.103, 0.528], [1.892, 8.104, 8.174], [3.067, 2.411, 8.229], [9.571, 9.859, 14.723]], "Te": [[11.705, 0.227, 8.66], [9.076, 0.814, 9.302], [14.679, 10.767, 13.774], [11.715, 1.287, 5.656], [12.76, 3.555, 3.524], [3.094, 8.905, 12.48], [13.635, 5.802, 2.071], [0.288, 13.335, 4.852], [11.855, 9.206, 1.095], [1.628, 15.373, 1.898], [6.907, 10.726, 13.313], [1.803, 12.815, 0.751], [10.724, 1.416, 0.609], [0.459, 3.254, 14.952], [5.068, 9.088, 9.207], [1.581, 13.734, 7.476], [7.366, 3.896, 13.701], [15.095, 9.685, 3.026], [14.599, 6.648, 12.006], [2.133, 4.951, 2.484], [8.434, 4.114, 2.617], [5.027, 5.017, 2.655], [14.656, 14.843, 14.038], [8.827, 13.223, 2.77], [11.539, 12.99, 6.72], [4.399, 11.974, 8.639], [6.213, 13.408, 10.294], [5.853, 7.384, 4.631], [8.497, 7.079, 10.806], [11.014, 8.369, 12.322], [7.526, 14.528, 14.896], [5.942, 6.246, 9.757], [14.803, 7.786, 7.02], [1.692, 2.537, 3.804], [8.32, 10.563, 1.951], [3.678, 0.091, 6.662], [14.746, 11.641, 8.542], [1.071, 10.084, 10.015], [10.005, 3.373, 12.69], [5.466, 2.098, 9.725], [8.229, 3.602, 6.659], [4.894, 13.53, 15.307], [12.638, 9.787, 10.524], [3.736, 1.015, 13.448], [2.61, 9.8, 5.985], [10.441, 7.096, 4.916], [1.772, 13.993, 10.588], [12.476, 13.976, 10.835], [5.778, 0.812, 3.247], [0.69, 6.522, 4.761], [8.266, 7.284, 0.209], [12.925, 2.644, 11.477], [4.704, 2.476, 1.159], [0.631, 7.381, 0.289], [13.179, 13.713, 2.328], [4.406, 8.812, 1.022], [7.842, 10.219, 5.97], [0.151, 0.786, 10.444], [4.118, 4.282, 6.375], [4.137, 5.296, 14.473], [8.979, 11.519, 9.288], [11.952, 5.462, 15.329], [9.155, 3.479, 10.094], [2.158, 11.192, 3.078], [14.413, 3.251, 7.786], [12.308, 5.079, 8.005], [2.284, 4.523, 10.898], [8.185, 15.224, 12.244], [11.793, 10.386, 5.655], [7.552, 15.201, 5.976], [11.156, 12.381, 14.075], [14.809, 15.337, 6.658], [9.432, 0.708, 4.142], [4.737, 12.736, 3.79], [9.535, 7.163, 7.694]]}}, "run_times": ["melt and quench on a learned NEP in LAMMPS, and an anneal on PET-MAD-S 1.6, 6 runs (97 to 103 atoms): 1,127 to 1,364 s each on 4 vCPUs (AMD EPYC).", "r²SCAN+rVV10 relaxation in VASP, 6 runs (97 to 103 atoms): 718 to 2,279 s each on 16 vCPUs (AMD EPYC, Intel Xeon).", "r²SCAN response to a field in VASP (97 atoms): 11,735 s on 16 vCPUs (AMD EPYC).", "r²SCAN+rVV10 force constants in VASP (97 atoms): 595 s on 16 vCPUs (Intel Xeon).", "r²SCAN+rVV10 elastic constants in VASP, 6 runs (97 to 103 atoms): 1,002 to 1,701 s each on 16 vCPUs (AMD EPYC, Intel Xeon).", "HSE06 levels in VASP, 4 runs (97 to 103 atoms): 258 to 451 s each on 16 vCPUs (AMD EPYC, Intel Xeon).", "r²SCAN optical spectrum in VASP, 4 runs (97 to 103 atoms): 439 to 1,146 s each on 16 vCPUs (Intel Xeon).", "r²SCAN response to a field in VASP, with no result, 3 runs: 107 to 10,652 s each on 16 vCPUs (AMD EPYC)."]}